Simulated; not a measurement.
{"formula": "SrLa2Ga6", "space_group": "P6/mmm", "property": "plasma frequency and Fermi velocity", "method": {"name": "r²SCAN", "program": "The DFT code and BoltzTraP2 26.3.1", "known_error": "In our tests on 28 metals, its plasma frequencies missed the measured ones by 13% in the median and were mostly too high, most of all in the magnets Fe and FeSn, at 1.7 and 2.6 times the measured."}, "notes": ["BoltzTraP2 interpolated the bands from 220 irreducible k-points. The sums over the Fermi surface are at 300 K, without spin–orbit coupling. The plasma frequency is Drude's, unscreened. All electrons are taken to have one mean free path λ, which isn't calculated. Correlations that make electrons heavier are left out."], "structure": {"cell": {"a": 7.459, "c": 4.555}, "sites": [["Sr", "1a", 0, 0, 0], ["La", "2c", "1/3", "2/3", 0], ["Ga", "6k", 0.3353, 0, 0.5]], "relaxed_in": "r²SCAN", "starting_structure": "a calculated one from the Alexandria database"}, "values": {"plasma_frequency_eV": 3.13, "rms_fermi_velocity_1e5_m_per_s": 4.42, "resistivity_times_mean_free_path_1e-16_ohm_m2": 24.0, "lowest_plasma_frequency_eV": 3.12, "highest_plasma_frequency_eV": 3.13, "resistivity_times_mean_free_path_along_best_axis_1e-16_ohm_m2": 20.2, "resistivity_times_mean_free_path_along_worst_axis_1e-16_ohm_m2": 26.5}, "ground_state": {"method": "r²SCAN", "program": "dft", "energy_above_hull_meV_per_atom": 10, "magnetic_order": "none"}, "notes_on_the_results": {"notes": ["The plasma frequency is 3.13 eV in the ab plane and 3.12 along c, with a root mean square of 3.13. On their own k-mesh, these sums have 0.47 states per eV and atom at the Fermi level.", "The resistivity times λ is 26.5 × 10⁻¹⁶ Ω m² in the ab plane and 20.2 along c, with a harmonic mean of 24.0."]}, "run_times": {"this_property": ["r²SCAN single point with band energies, 2 runs (9 atoms, 243 k-points): 17 s (bands at 48 k-points) and 33 s (bands at 96 k-points) on 4 vCPUs (AMD EPYC).", "r²SCAN single point with band energies, 3 runs (9 atoms, 243 k-points): from 17 s (bands at 220 k-points) to 18 s (bands at 320 k-points) on 16 vCPUs (AMD EPYC), summing to 53 s.", "BoltzTraP2, band interpolation and Boltzmann transport, 3 runs (9 atoms, 8 bands): from 4 s (48 irreducible k-points) to 4 s (220 irreducible k-points) on 4 vCPUs (Intel Xeon), summing to 12 s.", "Together these used 18 vCPU-minutes."]}}